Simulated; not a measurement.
{"formula": "Li5TaO5", "space_group": "C2/m", "property": "point defect", "of": {"defect": "Li vacancy", "site": ["Li", "2a", 0, 0, 0]}, "method": {"name": "HSE06 supercell at one k-point, with the atoms held where r²SCAN left them after a search in PBEsol, and corrected for its size", "program": "VASP 6.6.1, with our DFT code for the band gap and the permittivities, and pydefect 0.10.1 for the correction", "known_error": "This sort of defect wasn't checked systematically, but donors' levels deeper than 0.1 eV were 0.3 eV from measured ones on average, and anion vacancies' 0.5 eV; it binds localised holes less deeply than our study in r²SCAN, by up to 2 eV in the widest gaps."}, "notes": ["Only the nearest neighbours are listed, so longer bonds may be left out.", "In such a compound of Ta, HSE06's gap may be too wide as well as too narrow, and the levels' depths err with it.", "The remaining notes are on the crystal's structure and ground state.", "In a wide-gap oxide of Ti, V, Nb, Ta, Mo or W, the gap in r²SCAN is typically 0 to 15% below the measured edge of absorption, by our tests."], "caution": "Some of these results are doubtful; see the notes after them.", "values": {"host_band_gap_eV": 5.37, "stable_charges": null, "transition_levels": [{"charges": "+2/+1", "above_valence_band_eV": null, "below_conduction_band_eV": null}, {"charges": "+1/0", "above_valence_band_eV": null, "below_conduction_band_eV": null}, {"charges": "0/-1", "above_valence_band_eV": 0.84, "below_conduction_band_eV": 4.53}]}, "structure": {"cell": {"a": 9.709, "b": 3.993, "c": 5.794, "beta": 108.64}, "sites": [["Li", "2a", 0, 0, 0], ["Li", "4i", 0.2856, 0, 0.1535], ["Li", "4i", 0.3081, 0, 0.6393], ["Ta", "2c", 0, 0, 0.5], ["O", "2d", 0, 0.5, 0.5], ["O", "4i", 0.1459, 0, 0.3265], ["O", "4i", 0.1569, 0, 0.8177]], "relaxed_in": "r²SCAN", "starting_structure": "a calculated one from the Materials Project"}, "ground_state": {"method": "r²SCAN", "program": "our DFT code", "energy_above_hull_meV_per_atom": 4, "magnetic_order": "none"}, "notes_on_the_results": {"notes": ["Charges from +3 to −1 were calculated, in a supercell of 88 atoms whose images lie 9.7 Å apart. There, at one mean-value k-point, away from Γ, VASP relaxed 14 defect structures with PBEsol, and then, with r²SCAN, the best at each charge that the defect held. A relaxation stops, often at its first step in the second functional, once it is predicted to gain under 4 meV more in the first or 8 meV in the second, and that gain is counted. One that runs out of steps may have up to 50 meV left. The size correction (after Kumagai and Oba) uses a static permittivity of 12 to 33 by axis. Of three sites it is on the one that is lowest at a charge of −1, by 0.03 and 0.37 eV in PBEsol. Its other charges were started only there, and on another site its levels may differ.", "VASP then ran HSE06 on four of the defect's structures and on the perfect cell, with the atoms held. Those are the states that were stable in r²SCAN or might become so, and the hybrid hasn't tested any other charge. The valence-band top is the perfect cell's highest level, moved by r²SCAN's step from its k-point to the true top, and the gap of 5.4 eV is HSE06's by our DFT code. These values leave out spin–orbit coupling, which narrows the ground state's gap by 0.05 eV.", "The study in r²SCAN has these doubts. The closed shell at a charge of +1 came out unstable beside a stable open one, from whose structure it wasn't started. So a lower form or spin of it may have been missed, and its energy and levels aren't settled. With the Fermi level at the valence-band top, Ta on Li's site and a distant vacancy of Ta together cost 2.1 eV less, so there this vacancy may turn into such a pair. By this method a hole also traps itself in the perfect crystal, by 0.81 eV, so no more than the rest of its depth binds it to the defect. The hybrid ran only on its structures, so a level beside a charge of +1 isn't settled here either.", "As the Fermi level rises through the gap, the defect's charge seems to go from +2 to +1, then 0, then −1. (+2/+1) isn't settled, and came out 0.60 eV above the valence-band top and 4.76 eV below the conduction-band bottom. (+1/0) isn't settled, and came out 0.74 eV above the valence-band top and 4.63 eV below the conduction-band bottom. (0/−1) lies 0.84 eV above the valence-band top and 4.53 eV below the conduction-band bottom.", "Counting from the valence-band top, the study from r²SCAN's energies, in the same gap, has (+2/0) unsettled at 0.31 eV; (0/−1) at 1.44 eV. That study's energy at a charge of 0 isn't plain r²SCAN's, whose self-interaction tends to spread a carrier. The trapped hole's energy is taken from its orbital, as calculated in the same structure without that carrier. Not all of that study's levels are settled.", "At a charge of −1, its 4 nearest O (at first 1.97 to 2.11 Å away) move about 0.1 Å outwards. At a charge of 0, with one unpaired electron and 68% of the atoms' spin on one O, its 4 nearest O (at first 1.97 to 2.11 Å away) move about 0.15 Å outwards. At a charge of +1, its 4 nearest O (at first 1.97 to 2.11 Å away) move by up to 0.2 Å outwards and 0.7 Å inwards, and two O have formed a bond of 1.53 Å. At a charge of +2, with one unpaired electron and 89% of the atoms' spin on two O, one O atom nearby moves 1.7 Å towards the site, and then has 1 O at 1.37 Å.", "At a charge of +2, HSE06 leaves a force of 1.4 eV/Å, net of any in the perfect cell, on an atom, so that state might gain up to some tenths of an eV by relaxing. With self-interaction taken out, the study in r²SCAN traps a hole 1.44 eV from the valence-band top, at a charge of 0. Methods can differ by half an eV or more on such a carrier, even on one structure.", "The remaining notes are on the crystal's structure and ground state.", "Learned potentials relaxed some other structures of this formula and put them higher, and DFT didn't calculate them, so one may still be lower."]}, "run_times": {"this_property": ["Our DFT code, r²SCAN single point (11 atoms, 100 k-points): 6 s on 4 vCPUs (AMD EPYC).", "Our DFT code, HSE06 single point with band energies (11 atoms, 50 k-points, bands at 5 k-points): 25 s on 16 vCPUs (AMD EPYC).", "Our DFT code, r²SCAN single point with band energies (11 atoms, 240 k-points, bands at 4 k-points): 8 s on 4 vCPUs (AMD EPYC).", "Our DFT code, r²SCAN DFPT Γ-point phonons, permittivity and Born charges with their ground state (11 atoms, 100 k-points, further k-points of its own for the field's response): 19 s on 16 vCPUs (AMD EPYC).", "pydefect, finite-size charge corrections, 25 runs: 2 to 4 s each on 4 vCPUs, summing to 67 s.", "Its runs, timed or not, include those on the perfect crystal, and the semilocal search for the defect's structures."]}}